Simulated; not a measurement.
{"material": "amorphous SiO₂/largely crystalline HfO₂ with an oxide layer of 50% Ga and 50% Po", "family": "dipole layers between amorphous silica and largely crystalline hafnia", "design": {"dopant": "Ga", "codopant": "Po", "share": 50}, "added_cations_1e14_per_cm2": {"Ga": 3.63, "Po": 3.63}, "method": "Learned potentials made this structure. NEP89 quenched the two films, and PET-MAD relaxed them, and then, with every mass set to 25 u, melted the middle of the stack at 5000 K, held it at 3200 K for 4.5 ps, cooled it to 1400 K in 9 ps and then to 100 K, and relaxed it. r²SCAN at 500 eV (PAW, Γ point, dipole correction) then relaxed it for up to 12 steps, towards 0.12 eV/Å. Atoms tagged 0 stayed where the potentials put them, and those tagged 2 moved as one body. The undoped stacks' and crystalline oxides' values were calculated beforehand in the DFT code, with the same PAW files. A threshold shift is the vacuum step of a blank, which is the same stack with a layer of HfO₂, less this stack's.", "check_against_measurements": "This method missed its check: for six elements, differences between mean shifts were 0.32 V off, where 0.25 was allowed and predicting no change gives 0.44. That supports a large change's direction, and not its size. The other quantities are unchecked. No measured shift was compared for Ga. No measured shift was compared for Po.", "limits": "There is no silicon channel, gate metal or fixed charge, and the layer was put at the interface by hand. The potentials have no explicit long-range electrostatics. PET-MAD's energies favour large dipoles more than r²SCAN's do, so it probably exaggerates differences between layers. The slab's free faces can set its gap. The melt's height is fixed by an assumed volume for each oxide, which the added thickness mostly repeats.", "note": "This is one small glass. Its step scatters from glass to glass by 0.6 to 1.2 V, depending on the layer, so only the mean of many is a prediction. A state's shares are as the DFT code divides it among the atoms, and another division would give other shares.", "zero_of_the_shifts": "The blank only adds HfO₂ to HfO₂, which should shift nothing, yet its vacuum step lies 0.26 ± 0.05 V from that of the stack with no layer, for an unknown cause. So the zero of these shifts is unsure by about that much, and those from the blank were mostly more negative than the measured ones.", "threshold_shift_of_all_cells_V": {"mean": -0.516, "standard_error": 0.066, "cells": 127, "mean_from_the_stack_with_no_layer": -0.252}, "r2SCAN": {"vacuum_step_hafnia_less_silica_eV": -1.653, "slab_gap_eV": 3.64, "highest_filled_state_shares": {"Si": 0.01, "O": 0.93, "Hf": 0.03, "Po": 0.03, "Ga": 0.0}, "lowest_empty_state_shares": {"Si": 0.0, "O": 0.48, "Hf": 0.15, "Po": 0.36, "Ga": 0.0}, "threshold_shift_V": -0.199, "largest_force_left_eV_per_angstrom": 0.056, "dopants": {"Ga": {"effective_coordination_number": 4.04, "oxygen_bond_angstrom": 1.878, "share_of_its_oxygens_on_Si": 0.4, "share_of_its_oxygens_on_Hf": 0.6}, "Po": {"effective_coordination_number": 4.06, "oxygen_bond_angstrom": 2.114, "share_of_its_oxygens_on_Si": 0.08, "share_of_its_oxygens_on_Hf": 0.85}}, "Si_O_Si_bridges": 43, "oxygens_on_one_Si": 10, "O_O_bonds": 0}, "structure_from_the_learned_potentials": {"cell_angstrom": [10.5, 10.5, 29.0], "elements": "Si Si Si O O O O O Si O O O O O O O O O Si O Si O O O Si O O O O O Si O Si O O Si Si O Si Si Si O O O Si O O O Si O O Si O Si Si O O O O O O O O Si O O O Si Si O Si Si Hf O O Hf Hf O Hf O O O O O O Hf O Hf O Hf Hf O O Hf Hf O O O O Hf O O Hf O O O O Hf Hf Hf O Hf O O O O O Hf O O O O O Hf O Hf Hf O Hf O O O Hf O Hf O O O O O Hf O O O Po Po O Po O O O O Ga O Po O Ga O O Ga O O Ga O O O", "tags": "1010001100100101101101001010101101011000111101100110110100011001010110001221222122211212222212121222111211211122111121211121212211112222212111211111111111111111111111", "positions_angstrom": [[5.12, 9.549, 10.759], [5.356, 6.507, 5.978], [5.482, 1.721, 9.304], [4.18, 5.397, 5.817], [1.628, 4.806, 5.746], [1.114, 8.47, 7.912], [4.948, 2.789, 10.358], [4.904, 4.092, 12.595], [8.049, 5.33, 6.19], [6.78, 2.412, 8.643], [9.79, 1.734, 13.006], [6.089, 2.103, 6.126], [2.906, 4.525, 8.041], [2.05, 0.923, 9.859], [0.042, 10.028, 6.114], [6.706, 4.863, 10.855], [2.913, 6.32, 13.364], [6.75, 5.894, 5.385], [3.067, 5.552, 9.288], [7.203, 1.565, 12.273], [1.043, 8.726, 6.32], [5.437, 8.193, 9.905], [2.514, 9.02, 5.761], [9.442, 9.755, 8.446], [0.609, 1.663, 9.646], [4.476, 9.098, 7.664], [3.499, 9.548, 10.979], [7.927, 3.803, 6.698], [1.367, 0.203, 12.265], [8.487, 1.21, 6.895], [8.232, 5.124, 11.292], [9.992, 0.851, 10.563], [0.017, 8.71, 9.07], [8.416, 6.566, 11.983], [3.513, 2.834, 6.104], [1.451, 4.134, 11.336], [8.312, 2.478, 13.007], [0.571, 7.324, 5.66], [4.574, 1.642, 6.478], [4.758, 7.742, 8.498], [3.741, 3.071, 13.171], [8.597, 3.905, 12.295], [5.749, 0.317, 10.029], [7.792, 2.553, 14.546], [0.358, 5.767, 6.099], [0.642, 3.149, 10.291], [0.932, 9.058, 10.358], [5.62, 6.753, 7.561], [9.351, 6.058, 8.624], [1.858, 5.367, 10.33], [9.015, 5.042, 9.843], [4.083, 9.208, 6.084], [4.374, 5.294, 10.192], [1.323, 6.064, 13.664], [9.804, 0.37, 7.318], [9.655, 7.421, 9.419], [4.896, 7.964, 5.359], [0.142, 5.61, 7.719], [4.504, 1.344, 8.082], [0.149, 8.581, 16.526], [0.776, 4.913, 12.607], [0.369, 1.413, 8.022], [4.37, 0.25, 5.66], [5.259, 4.232, 11.025], [9.456, 5.36, 5.363], [0.488, 7.427, 13.432], [3.315, 7.041, 8.665], [2.021, 10.162, 10.875], [10.242, 0.448, 12.141], [8.207, 6.273, 7.51], [3.06, 4.377, 6.418], [7.349, 2.369, 7.107], [4.148, 1.476, 18.097], [9.858, 4.987, 23.585], [6.361, 7.794, 23.64], [7.614, 9.775, 19.398], [1.112, 8.945, 23.209], [9.86, 10.237, 23.586], [8.109, 3.694, 23.214], [4.506, 3.11, 19.15], [1.11, 7.475, 21.819], [1.108, 4.95, 21.627], [2.859, 4.987, 23.58], [2.596, 3.191, 11.983], [9.56, 9.625, 12.832], [2.86, 1.111, 22.11], [5.753, 1.272, 16.94], [8.112, 8.944, 23.213], [6.357, 2.544, 23.641], [6.359, 1.108, 22.116], [1.109, 3.695, 23.208], [8.107, 2.223, 21.827], [3.825, 5.139, 17.289], [2.861, 6.361, 22.11], [8.344, 2.405, 19.441], [4.618, 10.2, 21.628], [6.702, 7.594, 16.394], [2.861, 7.797, 23.636], [4.615, 4.951, 21.629], [4.61, 3.694, 23.211], [6.063, 6.405, 13.898], [5.454, 9.919, 18.737], [1.061, 1.342, 16.075], [8.11, 7.474, 21.824], [0.957, 4.771, 17.96], [9.61, 0.582, 15.575], [8.109, 4.948, 21.63], [5.542, 9.45, 16.534], [8.025, 6.01, 19.38], [9.539, 4.32, 17.045], [4.612, 7.475, 21.822], [9.858, 1.108, 22.113], [2.956, 0.414, 19.658], [3.541, 10.223, 16.818], [4.273, 7.923, 17.677], [0.374, 3.219, 15.961], [8.109, 10.198, 21.631], [8.746, 8.142, 16.984], [6.359, 4.985, 23.588], [7.479, 7.905, 18.927], [9.031, 4.208, 19.12], [9.999, 6.422, 20.067], [1.108, 10.2, 21.626], [7.672, 1.213, 15.971], [9.863, 7.796, 23.637], [4.649, 5.044, 19.138], [4.614, 8.945, 23.211], [1.108, 2.224, 21.819], [0.745, 10.218, 19.388], [3.152, 3.622, 14.57], [6.824, 1.204, 19.911], [9.783, 1.221, 20.025], [6.361, 6.358, 22.114], [4.61, 2.225, 21.821], [9.859, 6.36, 22.112], [6.36, 10.235, 23.589], [2.861, 10.237, 23.579], [7.599, 9.942, 17.284], [2.858, 2.547, 23.634], [1.535, 10.088, 15.036], [2.326, 4.295, 16.289], [2.867, 6.09, 19.921], [9.86, 2.546, 23.638], [8.178, 4.962, 15.659], [4.582, 7.518, 13.231], [3.864, 8.828, 19.509], [4.341, 1.578, 13.299], [6.296, 5.608, 15.964], [2.75, 2.33, 16.922], [1.884, 8.696, 18.595], [0.76, 0.85, 17.865], [8.789, 8.227, 14.86], [10.229, 9.47, 14.793], [6.446, 10.432, 14.862], [2.357, 8.533, 16.393], [6.568, 5.054, 18.058], [1.086, 5.596, 19.586], [9.532, 9.312, 18.968], [6.135, 6.148, 20.128], [9.197, 7.688, 13.105], [1.257, 5.68, 15.241], [9.083, 6.299, 17.603], [5.914, 0.653, 13.207], [8.488, 2.438, 17.453], [5.732, 9.517, 12.262], [4.307, 8.506, 14.997]]}, "structure_after_r2SCAN": {"cell_angstrom": [10.5, 10.5, 29.0], "elements": "Si Si Si O O O O O Si O O O O O O O O O Si O Si O O O Si O O O O O Si O Si O O Si Si O Si Si Si O O O Si O O O Si O O Si O Si Si O O O O O O O O Si O O O Si Si O Si Si Hf O O Hf Hf O Hf O O O O O O Hf O Hf O Hf Hf O O Hf Hf O O O O Hf O O Hf O O O O Hf Hf Hf O Hf O O O O O Hf O O O O O Hf O Hf Hf O Hf O O O Hf O Hf O O O O O Hf O O O Po Po O Po O O O O Ga O Po O Ga O O Ga O O Ga O O O", "tags": "1010001100100101101101001010101101011000111101100110110100011001010110001221222122211212222212121222111211211122111121211121212211112222212111211111111111111111111111", "positions_angstrom": [[5.106, 9.538, 10.729], [5.356, 6.507, 5.978], [5.484, 1.712, 9.293], [4.18, 5.397, 5.817], [1.628, 4.806, 5.746], [1.114, 8.47, 7.912], [4.902, 2.779, 10.318], [4.905, 4.047, 12.56], [8.049, 5.33, 6.19], [6.78, 2.412, 8.643], [9.749, 1.696, 12.982], [6.089, 2.103, 6.126], [2.906, 4.525, 8.041], [2.044, 0.932, 9.86], [0.042, 10.028, 6.114], [6.679, 4.816, 10.762], [2.859, 6.331, 13.188], [6.75, 5.894, 5.385], [3.045, 5.558, 9.278], [7.179, 1.49, 12.185], [1.043, 8.726, 6.32], [5.436, 8.17, 9.907], [2.514, 9.02, 5.761], [9.442, 9.755, 8.446], [0.603, 1.665, 9.628], [4.476, 9.098, 7.664], [3.486, 9.54, 10.958], [7.927, 3.803, 6.698], [1.341, 0.204, 12.25], [8.487, 1.21, 6.895], [8.195, 5.064, 11.231], [9.982, 0.852, 10.533], [0.017, 8.71, 9.07], [8.334, 6.516, 11.907], [3.513, 2.834, 6.104], [1.416, 4.138, 11.272], [8.26, 2.416, 12.945], [0.571, 7.324, 5.66], [4.574, 1.642, 6.478], [4.758, 7.742, 8.498], [3.714, 3.026, 13.073], [8.537, 3.849, 12.246], [5.746, 0.306, 10.02], [7.693, 2.451, 14.471], [0.358, 5.767, 6.099], [0.606, 3.155, 10.244], [0.932, 9.056, 10.355], [5.62, 6.753, 7.561], [9.351, 6.058, 8.624], [1.805, 5.389, 10.287], [9.018, 5.008, 9.812], [4.083, 9.208, 6.084], [4.322, 5.306, 10.23], [1.296, 6.042, 13.559], [9.804, 0.37, 7.318], [9.658, 7.417, 9.425], [4.896, 7.964, 5.359], [0.142, 5.61, 7.719], [4.504, 1.344, 8.082], [0.102, 8.391, 16.337], [0.712, 4.878, 12.546], [0.369, 1.413, 8.022], [4.37, 0.25, 5.66], [5.232, 4.21, 10.986], [9.456, 5.36, 5.363], [0.424, 7.393, 13.368], [3.315, 7.041, 8.665], [2.013, 10.167, 10.866], [10.214, 0.426, 12.099], [8.207, 6.273, 7.51], [3.06, 4.377, 6.418], [7.349, 2.369, 7.107], [4.043, 1.32, 17.955], [9.698, 4.794, 23.417], [6.201, 7.601, 23.472], [7.567, 9.666, 19.236], [0.952, 8.752, 23.042], [9.7, 10.044, 23.418], [7.949, 3.501, 23.046], [4.378, 2.973, 18.994], [0.95, 7.282, 21.651], [0.948, 4.758, 21.459], [2.699, 4.794, 23.413], [2.579, 3.202, 11.893], [9.53, 9.58, 12.738], [2.7, 0.918, 21.943], [5.666, 1.173, 16.845], [7.952, 8.751, 23.046], [6.197, 2.351, 23.473], [6.199, 0.915, 21.948], [0.949, 3.502, 23.041], [7.947, 2.03, 21.66], [3.731, 5.019, 17.14], [2.701, 6.168, 21.943], [8.173, 2.291, 19.322], [4.458, 10.007, 21.46], [6.632, 7.462, 16.292], [2.701, 7.604, 23.468], [4.455, 4.758, 21.461], [4.45, 3.502, 23.043], [6.033, 6.31, 13.797], [5.355, 9.751, 18.605], [0.939, 1.254, 15.936], [7.95, 7.281, 21.657], [0.834, 4.628, 17.811], [9.507, 0.447, 15.485], [7.949, 4.755, 21.463], [5.457, 9.279, 16.397], [7.872, 5.878, 19.21], [9.411, 4.175, 16.912], [4.452, 7.282, 21.655], [9.698, 0.916, 21.946], [2.818, 0.266, 19.518], [3.479, 10.063, 16.717], [4.189, 7.739, 17.535], [0.272, 3.135, 15.794], [7.949, 10.006, 21.463], [8.687, 8.023, 16.858], [6.199, 4.792, 23.42], [7.399, 7.796, 18.819], [8.919, 4.07, 18.99], [9.855, 6.272, 19.908], [0.948, 10.007, 21.459], [7.567, 1.087, 15.875], [9.703, 7.604, 23.469], [4.524, 4.9, 18.976], [4.454, 8.752, 23.044], [0.948, 2.031, 21.652], [0.652, 10.087, 19.213], [3.118, 3.564, 14.469], [6.659, 1.065, 19.747], [9.551, 0.986, 19.841], [6.201, 6.166, 21.947], [4.45, 2.033, 21.654], [9.699, 6.167, 21.945], [6.2, 10.042, 23.422], [2.701, 10.044, 23.412], [7.499, 9.809, 17.137], [2.698, 2.354, 23.467], [1.461, 9.996, 14.937], [2.237, 4.183, 16.167], [2.716, 5.928, 19.76], [9.7, 2.354, 23.47], [8.076, 4.844, 15.517], [4.589, 7.424, 13.079], [3.764, 8.654, 19.318], [4.294, 1.523, 13.165], [6.219, 5.496, 15.815], [2.647, 2.19, 16.76], [1.785, 8.57, 18.404], [0.649, 0.774, 17.739], [8.675, 8.156, 14.731], [10.151, 9.369, 14.668], [6.345, 10.332, 14.76], [2.248, 8.415, 16.226], [6.461, 4.867, 17.915], [0.934, 5.442, 19.434], [9.473, 9.139, 18.704], [5.972, 6.044, 19.956], [9.135, 7.632, 13.002], [1.289, 5.663, 15.14], [8.956, 6.163, 17.452], [5.872, 0.61, 13.127], [8.378, 2.306, 17.342], [5.705, 9.449, 12.229], [4.266, 8.359, 14.843]]}, "run_times": ["melt and quench of 2 cells with the learned potential PET-MAD, 64 runs (166 atoms): 2,006 to 6,921 s each on 4 vCPUs (AMD EPYC, Intel Xeon).", "r²SCAN relaxation, 128 runs (166 atoms): 451 to 1,874 s each on 16 vCPUs (AMD EPYC, Intel Xeon).", "HSE06 single point, 4 runs (166 atoms): 658 to 1,834 s each on 16 vCPUs (AMD EPYC, Intel Xeon)."]}